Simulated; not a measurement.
{"formula": "C9H6N2S", "space_group": "P-1", "property": "electric field gradients and quadrupole couplings", "method": {"name": "r²SCAN+rVV10", "program": "dft", "known_error": "In our tests on 74 crystals, 83 quadrupole couplings of various elements lay typically 10% from the measured ones, and within 25% four times in five, though small ones can be far off."}, "notes": ["The gradients are for atoms at rest. Vzz is the tensor's principal value of largest size. A coupling is the size of eQVzz/h, for the isotope's tabulated quadrupole moment Q (Stone, IAEA, INDC(NDS)-0833, 2021). A site's number counts its element's sites in the structure's order.", "Our tests had no ²H, and no ¹⁴N in a molecule. Where water or a CH₃, NH₃ or NH₄ group turns, a measured coupling is an average, and can be far smaller.", "The remaining notes are on the crystal's structure and ground state.", "In a crystal of molecules, the gap in r²SCAN+rVV10 was typically 35 to 45% narrower than by G₀W₀ in our tests."], "values": {"sites": {"C1": {"Vzz_1e21_V_per_m2": -3.43, "asymmetry": 0.08}, "C2": {"Vzz_1e21_V_per_m2": -2.89, "asymmetry": 0.5}, "C3": {"Vzz_1e21_V_per_m2": 1.26, "asymmetry": 0.17}, "C4": {"Vzz_1e21_V_per_m2": 1.87, "asymmetry": 0.6}, "C5": {"Vzz_1e21_V_per_m2": -1.88, "asymmetry": 0.51}, "C6": {"Vzz_1e21_V_per_m2": 2.19, "asymmetry": 0.32}, "C7": {"Vzz_1e21_V_per_m2": 4.12, "asymmetry": 0.24}, "C8": {"Vzz_1e21_V_per_m2": -3.38, "asymmetry": 0.03}, "C9": {"Vzz_1e21_V_per_m2": 3.17, "asymmetry": 0.24}, "C10": {"Vzz_1e21_V_per_m2": 3.24, "asymmetry": 0.26}, "C11": {"Vzz_1e21_V_per_m2": -3.36, "asymmetry": 0.03}, "C12": {"Vzz_1e21_V_per_m2": 4.18, "asymmetry": 0.27}, "C13": {"Vzz_1e21_V_per_m2": 2.18, "asymmetry": 0.34}, "C14": {"Vzz_1e21_V_per_m2": -1.87, "asymmetry": 0.5}, "C15": {"Vzz_1e21_V_per_m2": 1.87, "asymmetry": 0.61}, "C16": {"Vzz_1e21_V_per_m2": 1.33, "asymmetry": 0.14}, "C17": {"Vzz_1e21_V_per_m2": -2.96, "asymmetry": 0.55}, "C18": {"Vzz_1e21_V_per_m2": -3.45, "asymmetry": 0.07}, "H1": {"Vzz_1e21_V_per_m2": 2.79, "asymmetry": 0.04, "isotope": "2H", "quadrupole_coupling_size_MHz": 0.193, "highest_NQR_line_MHz": 0.147}, "H2": {"Vzz_1e21_V_per_m2": 2.74, "asymmetry": 0.04, "isotope": "2H", "quadrupole_coupling_size_MHz": 0.19, "highest_NQR_line_MHz": 0.144}, "H3": {"Vzz_1e21_V_per_m2": 2.76, "asymmetry": 0.04, "isotope": "2H", "quadrupole_coupling_size_MHz": 0.191, "highest_NQR_line_MHz": 0.145}, "H4": {"Vzz_1e21_V_per_m2": 2.8, "asymmetry": 0.07, "isotope": "2H", "quadrupole_coupling_size_MHz": 0.193, "highest_NQR_line_MHz": 0.148}, "H5": {"Vzz_1e21_V_per_m2": 2.6, "asymmetry": 0.07, "isotope": "2H", "quadrupole_coupling_size_MHz": 0.179, "highest_NQR_line_MHz": 0.138}, "H6": {"Vzz_1e21_V_per_m2": 2.85, "asymmetry": 0.05, "isotope": "2H", "quadrupole_coupling_size_MHz": 0.197, "highest_NQR_line_MHz": 0.15}, "H7": {"Vzz_1e21_V_per_m2": 2.86, "asymmetry": 0.05, "isotope": "2H", "quadrupole_coupling_size_MHz": 0.198, "highest_NQR_line_MHz": 0.151}, "H8": {"Vzz_1e21_V_per_m2": 2.57, "asymmetry": 0.07, "isotope": "2H", "quadrupole_coupling_size_MHz": 0.177, "highest_NQR_line_MHz": 0.136}, "H9": {"Vzz_1e21_V_per_m2": 2.77, "asymmetry": 0.04, "isotope": "2H", "quadrupole_coupling_size_MHz": 0.192, "highest_NQR_line_MHz": 0.146}, "H10": {"Vzz_1e21_V_per_m2": 2.8, "asymmetry": 0.07, "isotope": "2H", "quadrupole_coupling_size_MHz": 0.194, "highest_NQR_line_MHz": 0.148}, "H11": {"Vzz_1e21_V_per_m2": 2.7, "asymmetry": 0.05, "isotope": "2H", "quadrupole_coupling_size_MHz": 0.186, "highest_NQR_line_MHz": 0.142}, "H12": {"Vzz_1e21_V_per_m2": 2.79, "asymmetry": 0.05, "isotope": "2H", "quadrupole_coupling_size_MHz": 0.193, "highest_NQR_line_MHz": 0.147}, "N1": {"Vzz_1e21_V_per_m2": -7.68, "asymmetry": 0.37, "Vzz_axis": "towards a neighbouring C", "isotope": "14N", "quadrupole_coupling_size_MHz": 3.8, "highest_NQR_line_MHz": 3.2}, "N2": {"Vzz_1e21_V_per_m2": -7.7, "asymmetry": 0.4, "Vzz_axis": "towards a neighbouring C", "isotope": "14N", "quadrupole_coupling_size_MHz": 3.81, "highest_NQR_line_MHz": 3.23}, "N3": {"Vzz_1e21_V_per_m2": -7.67, "asymmetry": 0.4, "Vzz_axis": "towards a neighbouring C", "isotope": "14N", "quadrupole_coupling_size_MHz": 3.79, "highest_NQR_line_MHz": 3.22}, "N4": {"Vzz_1e21_V_per_m2": -7.62, "asymmetry": 0.35, "Vzz_axis": "towards a neighbouring C", "isotope": "14N", "quadrupole_coupling_size_MHz": 3.77, "highest_NQR_line_MHz": 3.15}, "S1": {"Vzz_1e21_V_per_m2": 16.6, "asymmetry": 0.56, "isotope": "33S", "quadrupole_coupling_size_MHz": 27.9, "highest_NQR_line_MHz": 14.7}, "S2": {"Vzz_1e21_V_per_m2": 16.6, "asymmetry": 0.55, "isotope": "33S", "quadrupole_coupling_size_MHz": 27.8, "highest_NQR_line_MHz": 14.6}}}, "structure": {"cell": {"a": 8.661, "b": 9.711, "c": 9.958, "alpha": 81.12, "beta": 80.19, "gamma": 87.78}, "sites": [["C", "2i", 0.004, 0.238, 0.1209], ["C", "2i", 0.0237, 0.2382, 0.6032], ["C", "2i", 0.0597, 0.6773, 0.2939], ["C", "2i", 0.1087, 0.1249, 0.1435], ["C", "2i", 0.1228, 0.1294, 0.3938], ["C", "2i", 0.1381, 0.1375, 0.6236], ["C", "2i", 0.1606, 0.0808, 0.2663], ["C", "2i", 0.1657, 0.0572, 0.0285], ["C", "2i", 0.1936, 0.0758, 0.5067], ["C", "2i", 0.3126, 0.426, 0.0949], ["C", "2i", 0.3298, 0.4435, 0.6052], ["C", "2i", 0.3331, 0.4127, 0.8492], ["C", "2i", 0.3742, 0.3693, 0.212], ["C", "2i", 0.3753, 0.3656, 0.9787], ["C", "2i", 0.3825, 0.3694, 0.7232], ["C", "2i", 0.4296, 0.8171, 0.7085], ["C", "2i", 0.4848, 0.2652, 0.1884], ["C", "2i", 0.487, 0.2568, 0.7012], ["H", "2i", 0.0219, 0.7101, 0.1946], ["H", "2i", 0.0357, 0.5663, 0.3264], ["H", "2i", 0.1864, 0.6891, 0.2814], ["H", "2i", 0.177, 0.1084, 0.722], ["H", "2i", 0.2455, -0.0047, 0.266], ["H", "2i", 0.2249, 0.5083, 0.0899], ["H", "2i", 0.2816, -0.0062, 0.5005], ["H", "2i", 0.2492, 0.499, 0.8497], ["H", "2i", 0.3031, 0.8095, 0.7418], ["H", "2i", 0.3403, 0.4017, 0.3123], ["H", "2i", 0.4582, 0.9277, 0.6946], ["H", "2i", 0.461, 0.7788, 0.6098], ["N", "2i", 0.0796, 0.6681, 0.9006], ["N", "2i", 0.2136, 0.0016, 0.9346], ["N", "2i", 0.2869, 0.5062, 0.5093], ["N", "2i", 0.4289, 0.8363, 0.319], ["S", "2i", 0.0145, 0.7422, 0.5627], ["S", "2i", 0.4873, 0.763, 0.9804]], "relaxed_in": "r²SCAN+rVV10", "starting_structure": "a measured one from the Crystallography Open Database"}, "ground_state": {"method": "r²SCAN+rVV10", "program": "dft", "energy_above_hull_meV_per_atom": 321, "magnetic_order": "none"}, "notes_on_the_results": {"notes": ["By Löwdin's projections, N1's p orbital along the axis of Vzz holds 1.49 electrons, and the two across it 1.11 each on average; N2's p orbital along the axis of Vzz holds 1.49 electrons, and the two across it 1.12 each on average; N3's p orbital along the axis of Vzz holds 1.49 electrons, and the two across it 1.12 each on average. These counts move charge from anions to cations, so they compare only between sites with like neighbours, and to about 0.03 electron. In our tests such counts followed large changes of a gradient, but not always those of about 10%.", "The remaining notes are on the crystal's structure and ground state.", "Its volume ends 9% smaller than in the measured structure from which it began. The calculation leaves out thermal and zero-point expansion."]}, "run_times": {"this_property": ["r²SCAN+rVV10 single point with electric field gradients (72 atoms, 54 k-points): 44 s on 16 vCPUs (Intel Xeon).", "r²SCAN+rVV10 single point (72 atoms, 54 k-points): 61 s on 16 vCPUs (Intel Xeon).", "Together these used 28 vCPU-minutes."]}}